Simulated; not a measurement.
{"formula": "ZnZrN2", "space_group": "P3m1", "property": "point defect", "of": {"defect": "Zr on Zn's site"}, "method": {"name": "DD-RSH-CAM supercell at one k-point, with the atoms held where r²SCAN left them after a search in PBEsol, and corrected for its size", "program": "VASP 6.6.1, with our DFT code for the band gap and the permittivities, and pydefect 0.10.1 for the correction", "known_error": "This sort of defect wasn't checked systematically, but donors' levels deeper than 0.1 eV were 0.4 eV from measured ones on average, and anion vacancies' 0.2 eV."}, "notes": ["Charges from +2 to −2 were calculated, in a supercell of 72 atoms whose images lie 9.8 Å apart. There, at one mean-value k-point, away from Γ, VASP relaxed 18 defect structures with PBEsol, and then, with r²SCAN, the best at each charge that the defect held. A relaxation stops, often at its first step in the second functional, once it is predicted to gain under 4 meV more in the first or 8 meV in the second, and that gain is counted. One that runs out of steps may have up to 50 meV left. The size correction (after Kumagai and Oba) uses a static permittivity of 14 to 48 by axis.", "Where Zr has a partly filled d or f shell, its levels are less sure, since its structures and spins come from semilocal functionals, and a hybrid too can misplace such a shell.", "Only the nearest neighbours are listed, so longer bonds may be left out.", "The remaining notes are on the crystal's structure and ground state.", "The gap in r²SCAN is typically 20 to 30% too narrow, by our tests."], "caution": "Some of these results are doubtful; see the notes after them.", "structure": {"cell": {"a": 3.279, "c": 5.274}, "sites": [["Zn", "1a", 0, 0, 0], ["Zr", "1b", "1/3", "2/3", 0.4479], ["N", "1a", 0, 0, 0.6332], ["N", "1c", "2/3", "1/3", 0.1898]], "relaxed_in": "r²SCAN", "starting_structure": "a calculated one from the Materials Project"}, "values": {"host_band_gap_eV": 3.39, "stable_charges": [2, 1, 0], "further_charges_may_be_stable": true, "transition_levels": [{"charges": "+2/+1", "above_valence_band_eV": 2.8, "below_conduction_band_eV": 0.59}, {"charges": "+1/0", "above_valence_band_eV": null, "below_conduction_band_eV": null}]}, "ground_state": {"method": "r²SCAN", "program": "our DFT code", "energy_above_hull_meV_per_atom": 0, "magnetic_order": "none"}, "notes_on_the_results": {"notes": ["VASP then ran DD-RSH-CAM on three of the defect's structures and on the perfect cell, with the atoms held. Those are the states that were stable in r²SCAN or might become so, with any other spin that lay lowest in PBEsol but that neither of the two could hold, and the hybrid hasn't tested any other charge. The valence-band top is the perfect cell's highest level, moved by r²SCAN's step from its k-point to the true top, and the gap of 3.4 eV is DD-RSH-CAM's by our DFT code. DD-RSH-CAM's share of exact exchange falls from 100% at short range to 13% at long range, which is the inverse of the crystal's electronic permittivity, and is half way between at 0.3 Å. Where a band edge is made of d levels whose shell isn't full, DD-RSH-CAM's gap can be far too wide: by 1 to 3 eV in the monoxides from MnO to NiO (Liu et al., 2020, J. Phys.: Condens. Matter 32, 015502). In our tests it is 0.7 eV too wide in TiO₂, whose shell is empty, and in LiCoO₂, whose cobalt has no moment, it is 6.5 eV where HSE06 gives 4.2.", "As the Fermi level rises through the gap, the defect's charge goes from +2 to +1, then 0. (+2/+1) lies 2.80 eV above the valence-band top and 0.59 eV below the conduction-band bottom. (+1/0) isn't settled: at a charge of 0, a further electron may well be held like the one before it, but this method can't show by how much. It isn't known whether the defect can turn negative.", "Counting from the valence-band top, the study from r²SCAN's energies, in HSE06's gap of 3.2 eV, has (+2/+1) at 2.58 eV; (+1/0) not settled. That puts (+2/+1) 0.63 eV below HSE06's conduction-band bottom. That study's energy at a charge of +1 isn't plain r²SCAN's, whose self-interaction tends to spread a carrier. The trapped electron's energy is taken from its orbital, as calculated in the same structure without that carrier. Not all of that study's levels are settled.", "At a charge of +2, it has 4 N at 2.02 to 2.10 Å, where Zn had 4 N at 1.93 to 2.14 Å. At a charge of +1, with one unpaired electron and 45% of the atoms' spin on two Zr, it has 4 N at 2.03 to 2.12 Å, where Zn had 4 N at 1.93 to 2.14 Å.", "At a charge of +2, DD-RSH-CAM leaves a force of 0.7 eV/Å, net of any in the perfect cell, on an atom, so that state might gain up to some tenths of an eV by relaxing. With self-interaction taken out, the study in r²SCAN traps an electron 0.63 eV from the conduction-band bottom, at a charge of +1. Methods can differ by half an eV or more on such a carrier, even on one structure."]}, "run_times": {"this_property": ["Our DFT code, r²SCAN DFPT permittivity and Born charges with their ground state (4 atoms, 240 k-points, further k-points of its own for the field's response): 8 s on 4 vCPUs (AMD EPYC 9R45).", "Our DFT code, RPA@r²SCAN dielectric matrix at one q-point with its ground state (4 atoms, 9 k-points, 441 empty bands, 150 eV screening cutoff): 3 s on 4 vCPUs (Intel Xeon).", "Our DFT code, DD-RSH-CAM single point (4 atoms, 240 k-points): 14 s on 16 vCPUs (Intel Xeon).", "Our DFT code, DD-RSH-CAM's screened stand-in single point with band energies (4 atoms, 240 k-points, bands at 2 k-points): 20 s on 16 vCPUs (AMD EPYC).", "Our DFT code, r²SCAN single point (4 atoms, 240 k-points): 5 s on 4 vCPUs (AMD EPYC).", "Our DFT code, HSE06 single point with band energies, 2 runs (4 atoms, 240 k-points): 15 s (bands at 1 k-point) and 16 s (bands at 2 k-points) on 16 vCPUs (AMD EPYC).", "Our DFT code, r²SCAN single point with band energies (4 atoms, 450 k-points, bands at 4 k-points): 5 s on 4 vCPUs (AMD EPYC).", "Our DFT code, r²SCAN DFPT Γ-point phonons, permittivity and Born charges with their ground state (4 atoms, 240 k-points, further k-points of its own for the field's response): 20 s on 4 vCPUs (AMD EPYC).", "pydefect, finite-size charge corrections, 25 runs: 2 to 6 s each on 4 vCPUs (AMD EPYC), summing to 74 s.", "Its runs, timed or not, include those on the perfect crystal, and the semilocal search for the defect's structures."]}}